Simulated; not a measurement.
{"formula": "Ni5Ga3Si2", "space_group": "Cmcm", "property": "optical response and colour of a metal", "method": {"name": "r²SCAN", "program": "dft", "known_error": "In our tests on 21 metals, its reflectance near 633 nm missed the measured one by 4 percentage points in the median, but by 19 to 28 in copper, TiN and AuAl₂, and in an earlier test by 38 in VN."}, "notes": ["The spectrum is that of independent particles, without local fields or spin–orbit coupling. The free electrons' damping isn't calculated, but taken as 0.1 eV. The transitions between bands are smeared by 0.1 eV, and their lifetimes, which would smooth peaks and dips, are left out.", "A reflectance is a flat surface's at normal incidence, and the colour is that of its mirror reflection in daylight. They and ε are means over polarisations. The film is free-standing and has that mean ε, and the sunlight is AM1.5G. The sphere is far smaller than the wavelength, and a value for a range is a mean over photon energy.", "The lowest plasmon is taken as the first energy at which ε₁ rises through zero with an ε₂ under 2, or under 5 if that zero is sharp. The strongest peak of energy loss can lie far higher. Over 8 eV ε₁ often grazes zero, so the plasmon can be many eV wide, and another zero could have counted. Its energy hasn't been tested against measurement."], "structure": {"cell": {"a": 3.778, "b": 11.843, "c": 10.961}, "sites": [["Ni", "4c", 0, 0.339, 0.25], ["Ni", "8f", 0, 0.159, 0.1357], ["Ni", "8f", 0, 0.4802, 0.636], ["Ga", "4a", 0, 0, 0], ["Ga", "8f", 0, 0.3311, 0.0218], ["Si", "4c", 0, 0.7099, 0.25], ["Si", "4c", 0, 0.9631, 0.25]], "relaxed_in": "r²SCAN", "starting_structure": "a calculated one from the Open Quantum Materials Database"}, "values": {"unscreened_plasma_energy_of_free_electrons_eV": 4.71, "least_unscreened_plasma_energy_over_polarisations_eV": 3.45, "polarisation_of_plasmon_and_onset": "along a", "lowest_plasmon_eV": 17.86, "interband_onset_eV": null, "reflectance_percent": {"450 nm": 42, "550 nm": 45, "633 nm": 48, "650 nm": 50}, "permittivity_at_633_nm": {"ε1": -0.33, "ε2": 12}, "interband_ε2": {"0.5 eV": 48, "0.75 eV": 36, "1 eV": 31, "1.25 eV": 23, "1.5 eV": 16, "2 eV": 12, "3 eV": 12, "5 eV": 13}, "plasmonic_quality_−ε1/ε2_at_633_nm": 0.03, "colour_CIELAB": {"L*": 73, "a*": 1, "b*": 4, "C*": 4}, "sunlight_absorbed_by_an_opaque_piece_percent": 43, "daylight_through_a_10_nm_film_percent": 34, "width_of_hyperbolic_range_eV": 0.0, "absorption_of_a_small_sphere_in_water_um2_per_um3": {"400 to 700 nm": 18, "700 to 1350 nm": 6.6}, "mean_interband_ε2_from_800_to_2500_nm": 29}, "ground_state": {"method": "r²SCAN", "program": "dft", "energy_above_hull_meV_per_atom": 29, "magnetic_order": "none"}, "notes_on_the_results": {"notes": ["The free electrons' plasma energy is 4.71 eV (6.3 along a, 3.9 along b and 3.5 along c). The plasmon is given for light polarised along a, where the crystal conducts best. That polarisation's ε₁ first rises through zero at 2.36 eV, but with an ε₂ of 11 that is too damped to count as a plasmon. The lowest zero that is sharp, or has little loss, is the plasmon at 17.86 eV.", "Up to 8 eV, the mean ε₂ of the transitions between bands has a local peak of 13 at 5.4 eV. For light polarised along a, the ε₂ of the transitions between bands is already over 1 at 0.3 eV, the lowest energy that is looked at, so no onset is given. A clear window, in which it stays under 1 just above the plasmon, is looked for only where the plasmon lies under 5 eV.", "At 633 nm, by axis, ε is −3.9 + 11i along a, 5.3 + 13i along b and −2.5 + 14i along c. Depending on the polarisation, it reflects 52% along a, 41% along b and 52% along c, a contrast of 12 points by the unrounded values.", "The absorption of a small sphere of it in water has no strong, clear peak between 0.5 and 5 eV, but rises to 37 μm² per μm³ by 5 eV. The sphere's plasmon needs ε₁ near −3.5 and a small ε₂.", "From 1.47 eV to 2.36 eV, ε₁ is negative for one polarisation and positive for another, and that is the widest of several such stretches. But to count as hyperbolic it has to be larger in size than ε₂ in both, and no such range is 0.05 eV wide. Within that stretch it comes nearest at 1.93 eV, where ε is −4.6 + 11i along a, 5.0 + 12i along b and −2.8 + 14i along c."]}, "run_times": {"this_property": ["r²SCAN single point with independent-particle optics (20 atoms, 288 k-points, 144-point k-mesh for the optics, 270 bands, k·p interpolation between the k-points): 3.5 min on 16 vCPUs (Intel Xeon)."]}}